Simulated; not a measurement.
{"formula": "Ti3NbSn2", "space_group": "P-3m1", "property": "electric field gradients and quadrupole couplings", "method": {"name": "r²SCAN", "program": "dft", "known_error": "In our tests on 74 crystals, none a known magnet or with a U, 83 quadrupole couplings lay typically 10% from the measured ones, but small ones can be far off, and in four salts with nearly degenerate d orbitals Fe's Mössbauer splittings were mostly 1.6 to 3 times too large."}, "notes": ["The gradients are for atoms at rest. Vzz is the tensor's principal value of largest size. A coupling is the size of eQVzz/h, for the isotope's tabulated quadrupole moment Q (Stone, IAEA, INDC(NDS)-0833, 2021). A site's number counts its element's sites in the structure's order.", "Spin–orbit coupling is left out, which can move the gradients at and beside Sn. In our tests it moved some heavy elements' by next to nothing, and Bi's in Bi₂Se₃ by over half.", "The gradients are those of the magnetic state, whose order, uneven filling of the orbitals or slight distortion can give a site a gradient or an asymmetry that the structure's symmetry forbids. Where it makes a site's atoms differ, the largest is given. An NQR line leaves out the hyperfine field of that order, which would split it."], "caution": "Some of these results are doubtful; see the notes after them.", "values": {"sites": {"Ti1": {"Vzz_1e21_V_per_m2": -3.81, "asymmetry": 0.0, "isotope": "49Ti", "quadrupole_coupling_size_MHz": 22.7, "highest_NQR_line_MHz": 4.87}, "Ti2": {"Vzz_1e21_V_per_m2": 3.27, "asymmetry": 0.0, "isotope": "49Ti", "quadrupole_coupling_size_MHz": 19.5, "highest_NQR_line_MHz": 4.19}, "Nb": {"Vzz_1e21_V_per_m2": 0.36, "asymmetry": 0.0, "Vzz_axis": "along c (towards a neighbouring Ti)", "isotope": "93Nb", "quadrupole_coupling_size_MHz": 2.76, "highest_NQR_line_MHz": 0.46}, "Sn": {"Vzz_1e21_V_per_m2": 3.79, "asymmetry": 0.0}}}, "structure": {"cell": {"a": 4.698, "c": 5.711}, "sites": [["Ti", "1a", 0, 0, 0], ["Ti", "2d", "1/3", "2/3", 0.2986], ["Nb", "1b", 0, 0, 0.5], ["Sn", "2d", "1/3", "2/3", 0.7822]], "relaxed_in": "r²SCAN", "starting_structure": "a guess, made by putting other elements into another crystal's structure, and relaxing or resizing it with learned potentials"}, "ground_state": {"method": "r²SCAN", "program": "dft", "energy_above_hull_meV_per_atom": 0, "magnetic_order": "antiferromagnetic"}, "notes_on_the_results": {"notes": ["By Löwdin's projections, Nb's d orbitals hold 4.57 electrons, and dxy + dx²−y² − (dxz + dyz)/2 − dz² is −0.12, with z along the axis of Vzz. These counts move charge from anions to cations, so they compare only between sites with like neighbours, and to about 0.03 electron. A positive imbalance makes Vzz more positive, but uneven p orbitals, which aren't counted, often outweigh it.", "At Ti1, Ti2 and Sn, a coarser mesh of k-points may change the gradient by up to a quarter, or by 0.04 × 10²¹ V/m² where it is small.", "The remaining notes are on the crystal's structure and ground state.", "Only some starts reach its moments, and DFT often gives such a metal moments that the real one lacks, so this one's may not be real."]}, "run_times": {"this_property": ["r²SCAN single point with electric field gradients, 2 runs (12 atoms, spin-polarised): 23 s (540 k-points) and 46 s (1,125 k-points) on 16 vCPUs (AMD EPYC).", "r²SCAN single point (12 atoms, 540 k-points, spin-polarised): 31 s on 16 vCPUs (AMD EPYC).", "Together these used 27 vCPU-minutes."]}}